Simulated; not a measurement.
{"formula": "Cd3Te2Se", "space_group": "Cc", "property": "point defect", "of": {"defect": "interstitial Te"}, "method": {"name": "r²SCAN+rVV10 supercell at one k-point, searched from several starting structures in PBEsol, corrected for its size, and set against HSE06's band edges", "program": "VASP 6.6.1, with our DFT code for the band edges and the permittivity, and pydefect 0.10.1 for the correction"}, "notes": ["Charges from +2 to −2 were calculated, in a supercell of 48 atoms whose images lie 11.9 Å apart. There, at one mean-value k-point, away from Γ, VASP relaxed 24 defect structures with PBEsol, and then, with r²SCAN+rVV10, the best at each charge that the defect held. A relaxation stops, often at its first step in the second functional, once it is predicted to gain under 4 meV more in the first or 8 meV in the second, and that gain is counted. One that runs out of steps may have up to 50 meV left. The size correction (after Kumagai and Oba) uses a static permittivity of 10.4.", "The remaining notes are on the crystal's structure and ground state.", "Without spin–orbit coupling, a narrow gap in r²SCAN+rVV10 of a compound of Sb, Te, Hg or Tl can be too wide as well as too narrow.", "With spin–orbit coupling a gap in r²SCAN+rVV10 is usually too narrow, so it needn't be nearer the real one than the gap without."], "caution": "Some of these results are doubtful; see the notes after them.", "structure": {"cell": {"a": 7.808, "b": 13.531, "c": 7.801, "beta": 109.37}, "sites": [["Cd", "4a", 0, 0.0756, 0], ["Cd", "4a", 0.0038, 0.2404, 0.5182], ["Cd", "4a", 0.0236, 0.4164, 0.0196], ["Te", "4a", 0.3831, 0.0846, 0.1373], ["Te", "4a", 0.3844, 0.2533, 0.6368], ["Se", "4a", 0.3839, 0.42, 0.138]], "relaxed_in": "r²SCAN+rVV10", "starting_structure": "a calculated one from the Alexandria database"}, "values": {"stable_charges": null, "transition_levels": null, "formation_energy_with_fermi_level_at_valence_band_top_eV": null, "formation_energy_with_fermi_level_in_mid_gap_eV": null}, "ground_state": {"method": "r²SCAN+rVV10", "program": "our DFT code", "energy_above_hull_meV_per_atom": 7, "magnetic_order": "none"}, "notes_on_the_results": {"notes": ["The band edges are HSE06's, by our DFT code, 1.5 eV apart. Aligned by the mean electrostatic potential, HSE06's valence-band top lies 0.23 eV below r²SCAN+rVV10's, and its conduction-band bottom 0.21 eV above r²SCAN+rVV10's, whose gap is 1.03 eV with the supercell's settings. These values leave out spin–orbit coupling, which narrows the ground state's gap by 0.21 eV. Unless it is said below, a deep level stays put while those edges move, so its depth changes by that edge's shift.", "The defect's levels aren't settled, since at a charge of −1 the whole cell rearranged. Started from the same rearrangement, the perfect supercell gains nothing that matters in PBEsol, so the rearrangement is the defect's own, and reaches too far for this cell.", "The study goes on without counting those runs of the defect, so none of the numbers below is settled. That leaves no calculated state at a charge of −1, though one there may be stable. It may lie far lower, so any formation energy below may be far too high, and any charge beyond those that were calculated is a guess. As the Fermi level rises through the gap, the defect's charge goes from +2 to +1, then 0. (+2/+1) lies 0.05 eV above the valence-band top and 1.42 eV below the conduction-band bottom. (+1/0) lies 0.27 eV above the valence-band top and 1.20 eV below the conduction-band bottom.", "At a charge of 0, it has 1 Se at 2.55 Å and 3 Cd at 2.77 to 3.09 Å, and one Se atom has moved 1.6 Å away from it. At a charge of +1, with one unpaired electron and 63% of the atoms' spin on one Te and one Se, it has 1 Se at 2.49 Å and 2 Cd at 2.84 to 2.88 Å, and one Se atom has moved 1.6 Å away from it. At a charge of +2, it has 1 Se at 2.65 Å and 3 Cd at 2.86 to 2.99 Å, and one Se atom has moved 2.4 Å away from it.", "Formation energy, not settled: 1.92 eV with the Fermi level in mid-gap (1.59 eV at the valence-band top and 1.92 eV at the conduction-band bottom), under the conditions of growth that favour the defect most, with a chemical potential, counted from the element at 0 K, of 0.00 eV for Te, in equilibrium with elemental Te. Under the conditions that favour it least, it costs 1.03 eV more. These energies put the crystal 7 meV per atom above its competing phases of other formulas, which is within the functional's error, so it is taken as level with them, which narrows the chemical potentials' range or fixes them.", "At a charge of +1 the defect can capture an electron from the conduction-band bottom, which frees 1.20 eV. Its luminescence isn't settled, since its levels aren't, so these numbers are only for information. The atoms then move, by 5.3 amu^½ Å in mass-weighted distance, and give 0.24 eV to phonons, so the emission peaks at 0.96 eV. Of that relaxation, 0.07 eV is the correction for the cell's size, mostly for the ions' polarisation beyond it. The motion and its forces are only those within the cell. By the forces that set off that motion, the phonons' mean energy is 17 meV, and so the Huang–Rhys factor is 15. That makes the band 0.15 eV wide at half its height in the cold, and 0.27 eV at 300 K. The two states' parabolas cross 0.94 eV up, which is the classical barrier to capture without light. Any error in HSE06's gap passes into these energies.", "The spin isn't settled, since with two unpaired electrons the charge of +2 lies only about 0.15 eV higher than with none. That near the valence-band top, and at so high a charge, (+2/+1) may not lie in the gap at all, given the error of the correction for the cell's size.", "These further numbers aren't settled. A state at a charge of −1 isn't counted, since the whole cell rearranged. If it is counted, then by r²SCAN+rVV10's own states, at +2, +1, 0, −1 and −2, the uncounted state at a charge of −1 misses being stable by 1.20 eV.", "Each charge's spin was chosen at a k-point that splits degenerate levels, and in PBEsol unless another came close there, so a higher one may be the true one. Only its likeliest places were calculated, so a lower one may have been missed. At a charge of +2 it has pushed one Se so far that it may have taken that atom's site, and left that atom as the interstitial. The two may then cost less apart. Only the nearest neighbours are listed, so longer bonds may be left out."], "on_the_method": {"known_error": "This sort of defect wasn't checked systematically, but donors' levels deeper than 0.1 eV were 0.4 eV from measured ones on average, and anion vacancies' 0.6 eV; formation energies were 0.5 eV off for Schottky and Frenkel pairs, nearly all in halides, and a like calculation of neutral oxygen vacancies was 0.8 eV off."}}, "run_times": {"this_property": ["Our DFT code, r²SCAN single point, 2 runs (12 atoms): 49 s (3×3×3 k-mesh) and 52 s (108 k-points) on 4 vCPUs.", "Our DFT code, r²SCAN single point with band energies, 2 runs (12 atoms, 3×3×3 k-mesh): 15 s (bands at 5 k-points) and 65 s (bands at 80 k-points) on 4 vCPUs.", "Our DFT code, HSE06 single point (12 atoms, 36 k-points): 3.1 min on 16 vCPUs (AMD EPYC).", "Our DFT code, r²SCAN single point with band energies (12 atoms, 60 k-points, bands at 4 k-points): 60 s on 4 vCPUs (Intel Xeon Platinum 8259CL).", "Our DFT code, r²SCAN DFPT Γ-point phonons, permittivity and Born charges with their ground state (12 atoms, 4×4×4 k-mesh, 6×6×6 k-mesh for the density and further k-points of its own for the field's response): 17 s on one H100 GPU.", "pydefect, finite-size charge corrections, 22 runs: 2 to 3 s each on 4 vCPUs, summing to 45 s.", "Its runs, timed or not, include those on the perfect crystal, and any on an element, but not those behind its hull of competing phases."]}}